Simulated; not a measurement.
{"formula": "Sc2Ru5B4", "space_group": "Pbam", "property": "relaxed structure and formation energy", "method": {"name": "r²SCAN", "program": "dft", "known_error": "On alloys and other crystals with few anions or none in our tests, it missed measured formation enthalpies by 0.05 eV per atom and volumes by 1.5% on average. Its competing phases and elements may have used any of our builds. Put on one zero, their energies agreed within 0.13 meV per atom in nine of ten, but about one magnetic run in fifty ended in another state."}, "notes": ["A learned potential took the relaxation's first steps, and DFT finished it. No distortion of lower symmetry was looked for, except any that an order of spins or orbitals brings, so the crystal may be unstable against one.", "The hull is built from a list of measured and predicted phases of these elements, in the same method. Most of those were relaxed by a learned potential and then loosely by DFT, which in a few left the potential's cell as it was.", "In our tests the cohesive energies of 22 transition metals missed by 0.4 eV per atom on average, and a compound carries its elements' errors in proportion.", "The states at the Fermi level are averaged over about 0.1 eV.", "A label such as Ru1 counts that element's sites, in the structure's order.", "The formation energy is relative to hcp Sc (ferromagnetic in r²SCAN, unlike the real metal; the moments lower that metal by about 40 meV per Sc atom), hcp Ru and α-rhombohedral B.", "Our list of phases has no other structure of this formula, so none was compared.", "The relaxed crystal is itself among the listed phases, one from the Materials Project."], "values": {"formation_energy_eV_per_atom": -0.683, "energy_above_hull_meV_per_atom": 0, "cohesive_energy_eV_per_atom": 6.53, "band_gap_eV": 0.0, "states_at_fermi_level_per_eV_per_atom": 0.25, "unenhanced_sommerfeld_coefficient_mJ_per_K2_per_mol_of_atoms": 0.58, "density_g_per_cm3": 8.36, "volume_Å3_per_atom": 11.53, "magnetic_order": "none", "dimensions_of_bonding": 3, "is_polar": false, "nearest_neighbours_Å": {"B–B": 1.88, "Ru–B": 2.17, "Sc–Ru": 2.64}, "neighbours": {"Sc": "10 Ru (6 at 2.64 to 2.74 and 4 at 3.10 to 3.14 Å), 5 B at 2.71 to 2.83 Å and 2 Sc at 2.99 Å", "Ru1": "4 B at 2.20 Å, 4 Sc at 2.70 Å and 6 Ru (2 at 2.75, 2 at 2.92 and 2 at 2.99 Å)", "Ru2": "4 B (2 at 2.17 and 2 at 2.24 Å), 4 Sc (2 at 2.64 and 2 at 2.74 Å) and 6 Ru at 2.75 to 2.99 Å", "Ru3": "6 B (4 at 2.27 and 2 at 2.29 Å), 7 Ru at 2.89 to 2.99 Å and 4 Sc (2 at 3.10 and 2 at 3.14 Å)", "B1": "1 B at 1.88 Å, 6 Ru (2 at 2.17, 2 at 2.27 and 2 at 2.29 Å) and 2 Sc at 2.76 and 2.83 Å", "B2": "6 Ru (2 at 2.20, 2 at 2.24 and 2 at 2.27 Å) and 3 Sc (1 at 2.71, 1 at 2.74 and 1 at 2.83 Å)"}, "lowest_mixture_of_other_formulas": [{"formula": "ScRu2B3", "space_group": "Cmcm", "share_of_atoms": 0.727, "formation_energy_eV_per_atom": -0.673, "structure_is_from": "OQMD"}, {"formula": "ScRu2", "space_group": "P6_3/mmc", "share_of_atoms": 0.182, "formation_energy_eV_per_atom": -0.404, "structure_is_from": "the Materials Project"}, {"formula": "Ru", "share_of_atoms": 0.091}], "energy_above_that_mixture_meV_per_atom": -120}, "structure": {"cell": {"a": 8.483, "b": 10.012, "c": 2.988}, "sites": [["Sc", "4g", 0.1572, 0.1808, 0], ["Ru", "2b", 0, 0, 0.5], ["Ru", "4h", 0.096, 0.7378, 0.5], ["Ru", "4h", 0.1605, 0.452, 0.5], ["B", "4g", 0.0356, 0.5887, 0], ["B", "4g", 0.1477, 0.8984, 0]], "relaxed_in": "r²SCAN", "before_relaxation": {"source": "a calculated one from the Materials Project", "space_group": "Pbam", "cell": {"a": 8.501, "b": 10.023, "c": 2.99}, "sites": [["Sc", "4g", 0.1572, 0.1809, 0], ["Ru", "2b", 0, 0, 0.5], ["Ru", "4h", 0.0958, 0.7377, 0.5], ["Ru", "4h", 0.1606, 0.452, 0.5], ["B", "4g", 0.0355, 0.5886, 0], ["B", "4g", 0.1476, 0.8984, 0]]}}, "notes_on_the_results": {"notes": ["No lower state came from starting with parallel spins."]}, "run_times": {"relaxation_and_ground_state": ["The learned potential PET-MAD, first guess at the structure, which DFT may not use (22 atoms): 10 s on 4 vCPUs (Intel Xeon).", "r²SCAN single point, 5 runs (22 atoms): from 14 s (144 k-points, light settings) to 66 s (144 k-points, spin-polarised, light settings) on 4 vCPUs, summing to 3.6 min.", "r²SCAN relaxation (22 atoms, 162 k-points, 6 steps): 61 s on 4 vCPUs (Intel Xeon 6975P-C).", "r²SCAN single point with band energies (22 atoms, 180 k-points, bands at 179 k-points): 23 s on 16 vCPUs (AMD EPYC).", "Together these used 25 vCPU-minutes."]}}